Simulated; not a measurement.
{"material": "Ni(001) on LaInO₃(100) (orthorhombic perovskite structure)", "family": "metal films on oxides and halides", "design": {"metal": "Ni(001)", "substrate": "LaInO3(100)"}, "interface": "Ni(001) on LaInO₃(100) (orthorhombic perovskite structure)", "metal_structure": "fcc", "model": "A clean film on a clean face, at 0 K. It is strained to a common cell with at least six of its atoms to a layer, and never to a smaller one or a multiple of that, even where the two lattices match, so it usually meets the face at many different sites. The work of adhesion is the work to part them, or twice the metal's surface energy if that is less. The contact angle follows from it by the Young–Dupré equation.", "method": "r²SCAN+rVV10 with PAW at 450 eV, in the DFT code. The learned potential PET-MAD searched for the face's reconstruction and the film's placing, and DFT relaxed the lowest that it found, with the ceramic's lower half held and the film's outer layers rigid. There is no dipole correction. Each material's crystal and surface energy, and an insulator's band edges, were calculated once beforehand, and aren't among this design's timed runs.", "check_against_measurements": {"summary": "The work of adhesion was compared with published wetting, mostly read at second hand (Harding 1970, Ogino 1973, Li 1992, Gladkikh 2015, and others). Nearly all is of liquid drops, whose works were divided by 0.78, the median ratio of the liquids' measured tensions to the calculated surface energies. On 46 pairs, changes were 0.73 J/m² off, against 0.84 for predicting none, but changes of substrate alone were no better than predicting none, and Fe, Co and Ni on silica came out about 1 J/m² too low. So the least change is supported only for a change of metal. A single contact angle, fitted to all pairs, does better, at 0.60. Pairs that reacted in the laboratory were left out, though some are allowed here, such as Ti on MgO. The angle was not scored, and the height and the barrier are unchecked. Three pairs that were found later, on Y₂O₃ and BaTiO₃, were missed by 0.4 to 0.6 J/m², and leave those figures nearly as they are. Only 16 of the listed crystals were compared, so the rest are unchecked, as are films of Sb, Bi and compounds.", "properties": {"work of adhesion": {"bar": "missed, with an error in a change of 0.73 J/m² where at most 0.45 was allowed, and 73% of signs right where 80% were needed", "least_change_taken_as_resolved": "0.8 J/m²"}}, "failed": {"a work of adhesion's change between two substrates": "an error in a change of 0.68 J/m², against a bar of 0.45 and 0.60 for predicting no change"}}, "warnings": ["The pair was screened for reactions by a potential with no spin, which can miss this metal's."], "work_of_adhesion_J_per_m2": 2.05, "work_to_part_J_per_m2": 2.05, "work_to_part_before_sides_relax_J_per_m2": 2.87, "work_to_part_by_PET_MAD_J_per_m2": 1.6, "given_back_as_sides_relax_J_per_m2": {"film": 0.14, "ceramic": 0.69}, "contact_angle_degrees": 107, "metal_surface_energy_J_per_m2": 2.91, "ceramic_surface_energy_mean_of_both_faces_J_per_m2": 1.37, "first_layer_above_highest_ceramic_atom_angstrom": 1.5, "first_layer_to_nearest_ceramic_atom": {"Ni–O": {"least_angstrom": 1.85, "mean_angstrom": 2.39, "film_atoms": 15, "film_atoms_near_the_least": 9, "near_means_within_angstrom": 0.35}, "Ni–La": {"least_angstrom": 2.8, "mean_angstrom": 3.41, "film_atoms": 15, "film_atoms_near_the_least": 3, "near_means_within_angstrom": 0.35}, "Ni–In": {"least_angstrom": 2.62, "mean_angstrom": 3.14, "film_atoms": 15, "film_atoms_near_the_least": 7, "near_means_within_angstrom": 0.35}}, "in_the_top_angstrom_of_a_cell_of_the_bare_face": "3 O, 1 La and 2 In", "area_angstrom2": 94.0, "film_principal_strains": [0.0432, -0.0003], "angle_as_laid_between_film_shortest_in_plane_bond_and_face_shortest_repeat_degrees": 25.6, "k_mesh": [5, 2, 1], "electron_barrier_with_HSE06_edges_eV": 1.42, "ceramic_HSE06_gap_on_its_mesh_eV": 4.39, "barrier_range_over_the_middle_atoms_eV": 0.34, "barrier_definition": "The bulk's HSE06 conduction edge, lined up on the electrostatic potential at the slab's middle atoms, less the slab's r²SCAN+rVV10 Fermi level. The range is the span of those atoms' line-ups. That span is between single sites of a thin, relaxed slab, and isn't the mean's error. In 173 test designs the innermost atoms alone moved the mean by at most about 0.25 eV.", "bulk_HSE06_and_r2SCAN_edges_seconds_on_16_CPUs": 162, "crystals": ["LaInO₃ is indexed in Pnma, with a = 5.934 Å, b = 8.219 Å, c = 5.718 Å, as DFT relaxed it. It started from the Crystallography Open Database's entry 2013696, which PET-MAD relaxed first."], "structure_relaxed_by_PET_MAD": {"cell_angstrom": [[0.0, 5.718, 0.0], [-16.438, 0.0, 0.0], [0.0, 0.0, 28.437]], "elements": ["O", "O", "O", "O", "La", "La", "O", "O", "In", "In", "In", "In", "O", "O", "La", "La", "O", "O", "O", "O", "O", "O", "O", "O", "La", "La", "O", "O", "In", "In", "In", "In", "O", "O", "La", "La", "O", "O", "O", "O", "O", "O", "O", "O", "La", "La", "O", "O", "In", "In", "In", "In", "O", "O", "La", "La", "O", "O", "O", "O", "O", "O", "O", "O", "La", "La", "O", "O", "In", "In", "In", "In", "O", "O", "La", "La", "O", "O", "O", "O", "Ni", "Ni", "Ni", "Ni", "Ni", "Ni", "Ni", "Ni", "Ni", "Ni", "Ni", "Ni", "Ni", "Ni", "Ni", "Ni", "Ni", "Ni", "Ni", "Ni", "Ni", "Ni", "Ni", "Ni", "Ni", "Ni", "Ni", "Ni", "Ni", "Ni", "Ni", "Ni", "Ni", "Ni", "Ni", "Ni", "Ni", "Ni", "Ni", "Ni", "Ni", "Ni", "Ni", "Ni", "Ni", "Ni", "Ni", "Ni", "Ni", "Ni", "Ni", "Ni", "Ni", "Ni", "Ni", "Ni", "Ni", "Ni", "Ni", "Ni"], "positions_angstrom": [[-4.254, 1.949, 5.5], [-12.473, 1.949, 5.5], [-8.079, 1.949, 5.5], [-16.298, 1.949, 5.5], [-2.056, 2.728, 6.146], [-10.276, 2.728, 6.146], [-6.166, 5.07, 6.036], [-14.385, 5.07, 6.036], [-16.324, 0.088, 6.436], [-8.105, 0.088, 6.436], [-4.227, 0.088, 6.436], [-12.446, 0.088, 6.436], [-2.057, 0.398, 6.503], [-10.276, 0.398, 6.503], [-6.167, 2.8, 6.546], [-14.386, 2.8, 6.546], [-3.632, 4.03, 7.494], [-11.851, 4.03, 7.494], [-0.48, 4.03, 7.493], [-8.699, 4.03, 7.493], [-4.57, 1.062, 8.282], [-12.79, 1.062, 8.282], [-7.757, 1.064, 8.28], [-15.976, 1.064, 8.28], [-2.056, 5.594, 8.975], [-10.276, 5.594, 8.975], [-6.165, 3.534, 9.017], [-14.384, 3.534, 9.017], [-16.404, 2.884, 9.302], [-8.184, 2.884, 9.302], [-4.146, 2.883, 9.303], [-12.365, 2.883, 9.303], [-2.055, 2.26, 9.425], [-10.274, 2.26, 9.425], [-6.165, 0.092, 9.75], [-14.384, 0.092, 9.75], [-3.622, 4.599, 10.513], [-11.841, 4.599, 10.513], [-0.487, 4.599, 10.513], [-8.706, 4.599, 10.513], [-4.581, 1.765, 11.145], [-12.772, 1.766, 11.145], [-7.769, 1.772, 11.16], [-15.962, 1.763, 11.118], [-2.061, 2.982, 11.94], [-10.261, 2.976, 11.978], [-6.165, 5.118, 12.154], [-14.38, 5.135, 12.155], [-0.027, 0.021, 12.284], [-8.242, 0.014, 12.339], [-4.097, 0.009, 12.319], [-12.298, 0.008, 12.302], [-2.066, 0.676, 12.491], [-10.267, 0.678, 12.591], [-6.155, 2.755, 12.668], [-14.381, 2.77, 12.62], [-3.57, 3.998, 13.583], [-11.811, 3.99, 13.536], [-0.507, 3.975, 13.45], [-8.757, 4.027, 13.598], [-4.532, 1.192, 14.106], [-12.721, 1.153, 14.102], [-7.739, 1.218, 14.098], [-16.016, 1.22, 14.038], [-2.032, 5.682, 14.86], [-10.371, 5.631, 14.947], [-6.136, 3.498, 14.929], [-14.385, 3.415, 14.897], [0.005, 2.895, 15.342], [-8.176, 2.852, 15.442], [-4.088, 2.861, 15.452], [-12.372, 2.825, 15.422], [-1.998, 2.217, 15.752], [-10.276, 2.366, 15.708], [-6.16, 5.738, 15.439], [-14.426, 5.719, 15.371], [-3.704, 5.039, 16.409], [-12.296, 4.808, 16.329], [-0.213, 4.91, 16.063], [-8.512, 5.112, 16.367], [-9.136, 6.232, 17.78], [-8.102, 3.964, 17.805], [-7.039, 7.462, 17.885], [-11.412, 5.239, 17.885], [-10.339, 8.356, 17.643], [-14.735, 6.368, 18.032], [-13.569, 4.027, 17.853], [-12.606, 7.444, 17.874], [-16.879, 5.187, 17.84], [-15.778, 8.57, 17.918], [-20.311, 6.353, 17.767], [-19.239, 4.073, 17.802], [-18.036, 7.569, 17.648], [-22.425, 5.165, 18.109], [-21.376, 8.564, 17.916], [-8.742, 8.021, 19.484], [-7.645, 5.748, 19.583], [-6.56, 3.422, 19.57], [-10.857, 6.852, 19.498], [-9.802, 4.554, 19.492], [-14.16, 8.071, 19.566], [-13.068, 5.728, 19.568], [-11.919, 3.408, 19.496], [-16.464, 6.914, 19.512], [-15.277, 4.589, 19.534], [-19.645, 7.997, 19.475], [-18.575, 5.766, 19.472], [-17.525, 3.478, 19.471], [-21.84, 6.901, 19.572], [-20.735, 4.576, 19.577], [-9.254, 6.307, 21.204], [-8.158, 4.02, 21.204], [-7.062, 7.451, 21.204], [-11.446, 5.164, 21.204], [-10.35, 8.594, 21.204], [-14.733, 6.307, 21.204], [-13.637, 4.02, 21.204], [-12.541, 7.451, 21.204], [-16.925, 5.164, 21.204], [-15.829, 8.594, 21.204], [-20.212, 6.307, 21.204], [-19.117, 4.02, 21.204], [-18.021, 7.451, 21.204], [-22.404, 5.164, 21.204], [-21.308, 8.594, 21.204], [-8.706, 8.023, 22.937], [-7.61, 5.736, 22.937], [-6.514, 3.448, 22.937], [-10.898, 6.879, 22.937], [-9.802, 4.592, 22.937], [-14.185, 8.023, 22.937], [-13.089, 5.736, 22.937], [-11.993, 3.448, 22.937], [-16.377, 6.879, 22.937], [-15.281, 4.592, 22.937], [-19.664, 8.023, 22.937], [-18.569, 5.736, 22.937], [-17.473, 3.448, 22.937], [-21.856, 6.879, 22.937], [-20.76, 4.592, 22.937]]}, "structure_relaxed_by_DFT": {"cell_angstrom": [[0.0, 5.718, 0.0], [-16.438, 0.0, 0.0], [0.0, 0.0, 28.437]], "elements": ["O", "O", "O", "O", "La", "La", "O", "O", "In", "In", "In", "In", "O", "O", "La", "La", "O", "O", "O", "O", "O", "O", "O", "O", "La", "La", "O", "O", "In", "In", "In", "In", "O", "O", "La", "La", "O", "O", "O", "O", "O", "O", "O", "O", "La", "La", "O", "O", "In", "In", "In", "In", "O", "O", "La", "La", "O", "O", "O", "O", "O", "O", "O", "O", "La", "La", "O", "O", "In", "In", "In", "In", "O", "O", "La", "La", "O", "O", "O", "O", "Ni", "Ni", "Ni", "Ni", "Ni", "Ni", "Ni", "Ni", "Ni", "Ni", "Ni", "Ni", "Ni", "Ni", "Ni", "Ni", "Ni", "Ni", "Ni", "Ni", "Ni", "Ni", "Ni", "Ni", "Ni", "Ni", "Ni", "Ni", "Ni", "Ni", "Ni", "Ni", "Ni", "Ni", "Ni", "Ni", "Ni", "Ni", "Ni", "Ni", "Ni", "Ni", "Ni", "Ni", "Ni", "Ni", "Ni", "Ni", "Ni", "Ni", "Ni", "Ni", "Ni", "Ni", "Ni", "Ni", "Ni", "Ni", "Ni", "Ni"], "positions_angstrom": [[-4.254, 1.949, 5.5], [-12.473, 1.949, 5.5], [-8.079, 1.949, 5.5], [-16.298, 1.949, 5.5], [-2.056, 2.728, 6.146], [-10.276, 2.728, 6.146], [-6.166, 5.07, 6.036], [-14.385, 5.07, 6.036], [-16.324, 0.088, 6.436], [-8.105, 0.088, 6.436], [-4.227, 0.088, 6.436], [-12.446, 0.088, 6.436], [-2.057, 0.398, 6.503], [-10.276, 0.398, 6.503], [-6.167, 2.8, 6.546], [-14.386, 2.8, 6.546], [-3.632, 4.03, 7.494], [-11.851, 4.03, 7.494], [-0.48, 4.03, 7.493], [-8.699, 4.03, 7.493], [-4.57, 1.062, 8.282], [-12.79, 1.062, 8.282], [-7.757, 1.064, 8.28], [-15.976, 1.064, 8.28], [-2.056, 5.594, 8.975], [-10.276, 5.594, 8.975], [-6.165, 3.534, 9.017], [-14.384, 3.534, 9.017], [-16.404, 2.884, 9.302], [-8.184, 2.884, 9.302], [-4.146, 2.883, 9.303], [-12.365, 2.883, 9.303], [-2.055, 2.26, 9.425], [-10.274, 2.26, 9.425], [-6.165, 0.092, 9.75], [-14.384, 0.092, 9.75], [-3.622, 4.599, 10.513], [-11.841, 4.599, 10.513], [-0.487, 4.599, 10.513], [-8.706, 4.599, 10.513], [-4.581, 1.763, 11.135], [-12.778, 1.765, 11.139], [-7.774, 1.77, 11.147], [-15.965, 1.755, 11.111], [-2.069, 2.982, 11.935], [-10.269, 2.974, 11.975], [-6.172, 5.134, 12.163], [-14.386, 5.143, 12.165], [-0.038, 0.02, 12.279], [-8.255, 0.019, 12.326], [-4.098, 0.013, 12.315], [-12.301, 0.008, 12.296], [-2.072, 0.683, 12.493], [-10.277, 0.682, 12.581], [-6.162, 2.766, 12.636], [-14.39, 2.776, 12.605], [-3.587, 4.005, 13.564], [-11.828, 3.987, 13.517], [-0.514, 3.975, 13.435], [-8.762, 4.037, 13.582], [-4.56, 1.214, 14.082], [-12.744, 1.153, 14.088], [-7.749, 1.238, 14.066], [-16.028, 1.218, 14.026], [-2.047, 5.684, 14.856], [-10.372, 5.608, 14.926], [-6.158, 3.493, 14.916], [-14.4, 3.393, 14.899], [-0.026, 2.889, 15.332], [-8.192, 2.862, 15.434], [-4.109, 2.882, 15.442], [-12.371, 2.81, 15.413], [-2.032, 2.229, 15.739], [-10.272, 2.363, 15.657], [-6.188, 5.742, 15.358], [-14.438, 5.706, 15.318], [-3.74, 5.03, 16.361], [-12.306, 4.792, 16.305], [-0.227, 4.904, 16.045], [-8.53, 5.11, 16.326], [-9.156, 6.244, 17.805], [-8.091, 3.966, 17.81], [-7.032, 7.46, 17.903], [-11.39, 5.227, 17.889], [-10.341, 8.381, 17.641], [-14.73, 6.371, 18.043], [-13.564, 4.023, 17.816], [-12.586, 7.438, 17.91], [-16.88, 5.208, 17.852], [-15.763, 8.579, 17.927], [-20.306, 6.378, 17.755], [-19.21, 4.073, 17.799], [-17.981, 7.544, 17.675], [-22.413, 5.172, 18.091], [-21.357, 8.578, 17.938], [-8.721, 8.019, 19.5], [-7.623, 5.75, 19.576], [-6.54, 3.433, 19.578], [-10.857, 6.863, 19.52], [-9.788, 4.552, 19.51], [-14.152, 8.077, 19.572], [-13.063, 5.728, 19.562], [-11.922, 3.417, 19.504], [-16.442, 6.922, 19.536], [-15.255, 4.594, 19.539], [-19.638, 8.015, 19.485], [-18.57, 5.774, 19.488], [-17.498, 3.482, 19.485], [-21.837, 6.898, 19.577], [-20.725, 4.585, 19.566], [-9.244, 6.312, 21.244], [-8.148, 4.025, 21.244], [-7.052, 7.456, 21.244], [-11.435, 5.169, 21.244], [-10.339, 8.599, 21.244], [-14.723, 6.312, 21.244], [-13.627, 4.025, 21.244], [-12.531, 7.456, 21.244], [-16.915, 5.169, 21.244], [-15.819, 8.599, 21.244], [-20.202, 6.312, 21.244], [-19.106, 4.025, 21.244], [-18.01, 7.456, 21.244], [-22.394, 5.169, 21.244], [-21.298, 8.599, 21.244], [-8.696, 8.028, 22.977], [-7.6, 5.74, 22.977], [-6.504, 3.453, 22.977], [-10.887, 6.884, 22.977], [-9.791, 4.597, 22.977], [-14.175, 8.028, 22.977], [-13.079, 5.74, 22.977], [-11.983, 3.453, 22.977], [-16.367, 6.884, 22.977], [-15.271, 4.597, 22.977], [-19.654, 8.028, 22.977], [-18.558, 5.74, 22.977], [-17.463, 3.453, 22.977], [-21.846, 6.884, 22.977], [-20.75, 4.597, 22.977]]}, "notes_on_the_results": {"warnings": ["The ceramic's top, from which the height is taken, is at its highest O, and 0.22 Å above the bare face's. Of the atoms in its outer 1 Å, 4 of 6 O have risen by 0.13 to 0.22 Å, 4 of 4 In have risen by 0.13 to 0.24 Å and 2 of 2 La have sunk by 0.15 to 0.18 Å. The rest have kept their heights within 0.1 Å."]}, "run_times": ["search of a film's placings with PET-MAD (140 atoms): 108 s on 16 vCPUs (Intel Xeon).", "r²SCAN+rVV10 relaxation of a slab (140 atoms): 374 s on 60 vCPUs (AMD EPYC).", "r²SCAN+rVV10 relaxation of a slab, 4 runs (60 to 80 atoms): 69 to 2,288 s each on 16 vCPUs (AMD EPYC, Intel Xeon).", "r²SCAN+rVV10 levels of a slab (140 atoms): 182 s on 60 vCPUs (AMD EPYC)."]}